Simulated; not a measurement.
{"formula": "PbO", "space_group": "Pbcm", "property": "one free layer's structure and bands, and the energy to peel it off the crystal", "method": {"name": "r²SCAN+rVV10, with HSE06 for the gap that is marked so", "program": "dft", "known_error": "In our tests its exfoliation energies lay within the wide scatter of measurements for three crystals and 35% under the one measurement for a fourth, the gaps of 11 monolayers were on average a fifth narrower than tunnelling spectra give on a substrate (which itself narrows them), and the ionisation energies of three dichalcogenides were within 0.15 eV of the usual values on a substrate, so that with the narrow gaps their affinities came out 0.4 to 0.6 eV too large, while wide-gap BN's ionisation energy was 1.5 eV too small. Those tests were all without HSE06."}, "notes": ["X lies along the layer's a, and Y along its b.", "Here k is in the reciprocal vectors of the layer's cell.", "The layer's other figures leave out spin–orbit coupling.", "The layer was relaxed with about 14 Å of vacuum between its images, keeping its symmetry, and wasn't tested for distortions or unstable vibrations. Its cell is converged to about 0.3% by its stress, with any steps made between relaxations in fixed cells.", "The space group and the ground state are the bulk crystal's, as are the sizes of the errors in the later notes, though their warnings about the method hold for the layer too.", "The remaining notes are on the crystal's structure and ground state.", "The crystal's relaxation began in space group Pca2_1 with 8 atoms in the primitive cell, and ended within 0.03 Å of the higher symmetry of space group Pbcm.", "The gap in r²SCAN+rVV10 is typically 20 to 30% too narrow, by our tests.", "With spin–orbit coupling a gap in r²SCAN+rVV10 is usually too narrow, so it needn't be nearer the real one than the gap without."], "caution": "Some of these results are doubtful; see the notes after them.", "values": {"exfoliation_energy_meV_per_Å2": 22.4, "exfoliation_energy_meV_per_atom": 73, "layer_band_gap_eV": 3.15, "layer_gap_is_direct": null, "layer_least_direct_gap_eV": 3.25, "layer_least_direct_gap_at": "Γ", "layer_band_gap_hse06_eV": 3.74, "layer_band_gap_with_spin_orbit_eV": 3.02, "layer_ionisation_energy_eV": 5.07, "layer_electron_affinity_eV": 1.92, "layer_magnetic_order": "none", "layer_thickness_between_outermost_nuclei_Å": 2.72, "layer_strain_when_freed_percent": {"least": -0.3, "greatest": 0.9}, "layer_spacing_in_the_crystal_Å": 5.93, "shortest_contact_between_layers_Å": 3.82}, "structure": {"free_layer": {"layer_group_in_its_standard_setting": "pbma", "cell": {"a": 4.694, "b": 5.559, "gamma": 90.0}, "columns": ["element", "x", "y", "height_Å"], "atoms": [["Pb", 0.25, 0.4867, -1.36], ["Pb", 0.75, 0.0133, -1.36], ["Pb", 0.25, 0.9867, 1.36], ["Pb", 0.75, 0.5133, 1.36], ["O", 0.25, 0.0937, -0.771], ["O", 0.75, 0.4063, -0.771], ["O", 0.25, 0.5937, 0.771], ["O", 0.75, 0.9063, 0.771]], "relaxed_in": "r²SCAN+rVV10"}, "bulk_crystal": {"cell": {"a": 5.93, "b": 5.508, "c": 4.707}, "sites": [["Pb", "4d", 0.2298, 0.0109, 0.25], ["O", "4d", 0.133, 0.407, 0.25]], "relaxed_in": "r²SCAN+rVV10", "starting_structure": "a calculated one from the Materials Project"}}, "ground_state": {"method": "r²SCAN+rVV10", "program": "dft", "energy_above_hull_meV_per_atom": 0, "magnetic_order": "none"}, "notes_on_the_results": {"notes": ["The layer's gap comes out indirect, with its valence top at a point 0.3 of the way from Γ to Y and its conduction bottom at a point near k = (0.4, 0.5), but by under 0.1 eV, too little for the method to settle.", "In HSE06, by the DFT code, at the same positions and without spin–orbit coupling, the layer's gap is 3.74 eV, direct or nearly so. The crystal's gap in HSE06 is 2.96 eV.", "In the DFT code's r²SCAN+rVV10, the layer's gap is 3.02 eV with spin–orbit coupling and 3.15 eV without.", "The shortest contact between the crystal's layers is Pb–O, which may be partly a chemical bond, unlike those in the van der Waals crystals of our tests."]}, "run_times": {"this_property": ["r²SCAN+rVV10 single point, 8 runs (8 atoms): from 9 s (100 k-points) to 17 s (20 k-points, cell with vacuum) on 4 vCPUs (AMD EPYC), summing to 1.8 min.", "r²SCAN+rVV10 relaxation in a fixed cell, 4 runs (8 atoms, 20 k-points, cell with vacuum): from 28 s (3 steps) to 59 s (4 steps) on 4 vCPUs (AMD EPYC), summing to 2.7 min.", "r²SCAN+rVV10 single point with band energies, 2 runs (8 atoms, 20 k-points, bands at 44 k-points, cell with vacuum): 6 to 11 s each on 16 vCPUs.", "r²SCAN+rVV10 single point with band energies, 2 runs (8 atoms, 20 k-points, bands at 26 k-points, cell with vacuum): 20 to 22 s each on 4 vCPUs (AMD EPYC).", "HSE06 single point with band energies, 2 runs (8 atoms): 61 s (64 k-points, bands at 5 k-points) and 66 s (12 k-points, bands at 6 k-points, cell with vacuum) on 16 vCPUs (AMD EPYC).", "r²SCAN+rVV10+SOC single point with band energies, 2 runs (8 atoms, 16 k-points, cell with vacuum): 47 s (bands at 16 k-points) and 2.2 min (with a search for the band edges) on 16 vCPUs.", "Together these used 1.8 vCPU-hours."]}}